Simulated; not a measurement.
{"formula": "Y6Ag5Al", "space_group": "Cmmm", "property": "electric field gradients and quadrupole couplings", "method": {"name": "r²SCAN", "program": "dft", "known_error": "In our tests on 74 crystals, 83 quadrupole couplings of various elements lay typically 10% from the measured ones, and within 25% four times in five, though small ones can be far off."}, "notes": ["The gradients are for atoms at rest. Vzz is the tensor's principal value of largest size. A coupling is the size of eQVzz/h, for the isotope's tabulated quadrupole moment Q (Stone, IAEA, INDC(NDS)-0833, 2021). A site's number counts its element's sites in the structure's order."], "caution": "Some of these results are doubtful; see the notes after them.", "structure": {"cell": {"a": 5.105, "b": 15.363, "c": 7.308}, "sites": [["Y", "4k", 0, 0, 0.247], ["Y", "8n", 0, 0.3326, 0.2503], ["Ag", "2b", 0.5, 0, 0], ["Ag", "4i", 0, 0.1682, 0], ["Ag", "4j", 0, 0.1596, 0.5], ["Al", "2c", 0.5, 0, 0.5]], "relaxed_in": "r²SCAN", "starting_structure": "a calculated one from the Alexandria database"}, "values": {"sites": {"Y1": {"Vzz_1e21_V_per_m2": -0.27, "asymmetry": 0.79}, "Y2": {"Vzz_1e21_V_per_m2": -1.43, "asymmetry": 0.88}, "Ag1": {"Vzz_1e21_V_per_m2": 1.95, "asymmetry": 0.34}, "Ag2": {"Vzz_1e21_V_per_m2": -0.63, "asymmetry": 0.11}, "Ag3": {"Vzz_1e21_V_per_m2": 0.31, "asymmetry": 0.54}, "Al": {"Vzz_1e21_V_per_m2": -0.46, "asymmetry": 0.87, "Vzz_axis": "along c", "isotope": "27Al", "quadrupole_coupling_size_MHz": 1.63, "highest_NQR_line_MHz": 0.442}}}, "ground_state": {"method": "r²SCAN", "program": "dft", "energy_above_hull_meV_per_atom": 3, "magnetic_order": "none"}, "notes_on_the_results": {"notes": ["At Al, a coarser mesh of k-points changes the gradient by 7%.", "By Löwdin's projections, Al's p orbital along the axis of Vzz holds 0.94 electrons, and the two across it 0.93 each on average. These counts move charge from anions to cations, so they compare only between sites with like neighbours, and to about 0.03 electron. In our tests an imbalance of under 0.2 electron followed the gradient poorly.", "At Y1, Y2, Ag1, Ag2 and Ag3, a coarser mesh of k-points may change the gradient by up to a quarter, or by 0.04 × 10²¹ V/m² where it is small.", "Where the asymmetry is near 1, Vzz's sign and axis say little."]}, "run_times": {"this_property": ["r²SCAN single point with electric field gradients, 2 runs (12 atoms): 12 s (320 k-points) and 16 s (648 k-points) on 16 vCPUs (AMD EPYC).", "r²SCAN single point (12 atoms, 320 k-points): 16 s on 16 vCPUs (AMD EPYC).", "Together these used 12 vCPU-minutes."]}}